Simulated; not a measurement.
{"formula": "K3NaSn3Se8", "space_group": "P4/nbm", "property": "relaxed structure and ground state", "method": {"name": "PBEsol", "program": "dft", "in_general": "The crystal is relaxed with density functional theory in a plane-wave PAW code, using PBEsol, a GGA functional, with spin. DFT starts from a learned potential's guess (PET-MAD or PET-OMat) where that lies near the starting structure, and from the starting structure too where the guess goes far. A few collinear magnetic orders are tried wherever a moment survives, and the relaxation keeps the starting symmetry unless such an order lowers it. All this is at 0 K, for perfectly ordered crystals, without zero-point energy, spin–orbit coupling, a Hubbard U or long-range dispersion forces."}, "structure": {"origin_choice": 2, "cell": {"a": 8.087, "c": 13.697}, "sites": [["K", "2a", 0.25, 0.25, 0], ["K", "4g", 0.25, 0.25, 0.2757], ["Na", "2c", 0.75, 0.25, 0], ["Sn", "2d", 0.75, 0.25, 0.5], ["Sn", "4h", 0.75, 0.25, 0.2451], ["Se", "8m", 0.0652, 0.9348, 0.1465], ["Se", "8m", 0.0826, 0.9174, 0.6238]], "relaxed_in": "PBEsol", "starting_structure": "a measured one from the Crystallography Open Database", "before_relaxation": {"space_group": "P4/nbm", "origin_choice": 2, "cell": {"a": 8.121, "c": 13.672}, "sites": [["K", "2a", 0.25, 0.25, 0], ["K", "4g", 0.25, 0.25, 0.2773], ["Na", "2c", 0.75, 0.25, 0], ["Sn", "2d", 0.75, 0.25, 0.5], ["Sn", "4h", 0.75, 0.25, 0.2458], ["Se", "8m", 0.0689, 0.9311, 0.1473], ["Se", "8m", 0.0858, 0.9142, 0.622]]}}, "values": {"volume_Å3_per_atom": 29.86, "density_g_per_cm3": 4.18, "formation_energy_eV_per_atom": -0.752, "band_gap_eV": 1.43, "least_direct_gap_eV": 1.43, "magnetic_order": "none"}, "measured": ["Measured at an unlisted temperature: a = 8.121 Å and c = 13.672 Å (Chen et al., Acta Crystallographica C, 2000; COD 2011406). The relaxed volume is 0.7% smaller. In the measured cell, the relaxed fractional coordinates put every atom within 0.05 Å of its measured place."], "notes_on_the_results": {"notes": ["Relaxed K₃NaSn₃Se₈: space group P4/nbm, 30 atoms in the primitive cell, 29.86 Å³ per atom, 4.18 g/cm³", "Neighbours: K1 has 8 Se at 3.57 Å. K2 has 8 Se (4 at 3.31 and 4 at 3.44 Å). Na has 4 Se at 2.91 Å [NaSe₄ tetrahedron, angles 93 to 118°]. Sn1 and Sn2 have 4 Se at 2.51 to 2.62 Å [SnSe₄ tetrahedron, angles 94 to 116°]. Se1 has 1 Sn at 2.51 Å, 1 Na at 2.91 Å and 4 K (2 at 3.44 and 2 at 3.57 Å). Se2 has 2 Sn at 2.56 and 2.62 Å (85° apart) and 2 K at 3.31 Å. The shortest Na–Sn distance is 3.36 Å, Sn–Sn 3.49 Å and K–K 3.78 Å.", "Formation energy: −0.752 eV per atom, from bcc K (space group Im-3m), bcc Na (space group Im-3m), white Sn (space group I4_1/amd; PBEsol puts this form 26 meV per atom lower than grey Sn) and trigonal Se (space group P3_121).", "Magnetism: no moments survive from a start with parallel spins.", "Band gap (PBEsol): 1.43 eV, direct, at Γ."]}, "run_times": {"this_calculation": ["The learned potential PET-MAD, first guess at the structure, which DFT may not use (30 atoms): 18 s on 4 vCPUs (AMD EPYC).", "PBEsol single point, 2 runs (30 atoms): 46 s (75 k-points) and 75 s (18 k-points, spin-polarised) on 4 vCPUs (Intel Xeon).", "PBEsol relaxation (30 atoms, 18 k-points, 7 steps): 33 s on 16 vCPUs (Intel Xeon).", "PBEsol single point with band energies, 2 runs (30 atoms, 18 k-points): 28 s (bands at 23 k-points) and 30 s (bands at 46 k-points) on 16 vCPUs.", "Together these used 34 vCPU-minutes."]}}